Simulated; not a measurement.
{"material": "amorphous SiO₂/largely crystalline HfO₂ with an oxide layer of 50% Lu and 50% Sc", "family": "dipole layers between amorphous silica and largely crystalline hafnia", "design": {"dopant": "Sc", "codopant": "Lu", "share": 50}, "added_cations_1e14_per_cm2": {"Lu": 3.63, "Sc": 3.63}, "method": "Learned potentials made this structure. NEP89 quenched the two films, and PET-MAD relaxed them, and then, with every mass set to 25 u, melted the middle of the stack at 5000 K, held it at 3200 K for 4.5 ps, cooled it to 1400 K in 9 ps and then to 100 K, and relaxed it. r²SCAN at 500 eV (PAW, Γ point, dipole correction) then relaxed it for up to 12 steps, towards 0.12 eV/Å. Atoms tagged 0 stayed where the potentials put them, and those tagged 2 moved as one body. The undoped stacks' and crystalline oxides' values were calculated beforehand in the DFT code, with the same PAW files. A threshold shift is the vacuum step of a blank, which is the same stack with a layer of HfO₂, less this stack's.", "check_against_measurements": "This method missed its check: for six elements, differences between mean shifts were 0.32 V off, where 0.25 was allowed and predicting no change gives 0.44. That supports a large change's direction, and not its size. The other quantities are unchecked. No measured shift was compared for Lu. Measured with Sc alone, in other stacks: −0.05 V for a whole film of its oxide, with fixed charge taken out (Adachi et al., ECS Transactions 11(4), 157, 2007).", "limits": "There is no silicon channel, gate metal or fixed charge, and the layer was put at the interface by hand. The potentials have no explicit long-range electrostatics. PET-MAD's energies favour large dipoles more than r²SCAN's do, so it probably exaggerates differences between layers. The slab's free faces can set its gap. The melt's height is fixed by an assumed volume for each oxide, which the added thickness mostly repeats.", "note": "This is one small glass. Its step scatters from glass to glass by 0.6 to 1.2 V, depending on the layer, so only the mean of many is a prediction. A state's shares are as the DFT code divides it among the atoms, and another division would give other shares.", "zero_of_the_shifts": "The blank only adds HfO₂ to HfO₂, which should shift nothing, yet its vacuum step lies 0.26 ± 0.05 V from that of the stack with no layer, for an unknown cause. So the zero of these shifts is unsure by about that much, and those from the blank were mostly more negative than the measured ones. This layer's mean shift is negative from the blank and positive from the stack with no layer, so the calculation doesn't show which way it moves a threshold.", "threshold_shift_of_all_cells_V": {"mean": -0.151, "standard_error": 0.079, "cells": 128, "mean_from_the_stack_with_no_layer": 0.113}, "r2SCAN": {"vacuum_step_hafnia_less_silica_eV": -0.834, "slab_gap_eV": 4.088, "highest_filled_state_shares": {"Si": 0.0, "O": 0.88, "Hf": 0.02, "Lu": 0.07, "Sc": 0.02}, "lowest_empty_state_shares": {"Si": 0.01, "O": 0.4, "Hf": 0.29, "Lu": 0.01, "Sc": 0.29}, "threshold_shift_V": -0.562, "largest_force_left_eV_per_angstrom": 0.105, "dopants": {"Lu": {"effective_coordination_number": 5.29, "oxygen_bond_angstrom": 2.191, "share_of_its_oxygens_on_Si": 0.35, "share_of_its_oxygens_on_Hf": 0.6}, "Sc": {"effective_coordination_number": 4.81, "oxygen_bond_angstrom": 2.068, "share_of_its_oxygens_on_Si": 0.2, "share_of_its_oxygens_on_Hf": 0.75}}, "Si_O_Si_bridges": 42, "oxygens_on_one_Si": 12, "O_O_bonds": 0}, "structure_from_the_learned_potentials": {"cell_angstrom": [10.5, 10.5, 29.0], "elements": "Si O O Si O O O O O O O O O O Si O O O O Si O Si O Si O O O Si O O Si O Si Si O O O O O Si O O Si Si Si Si Si O O O O O O Si Si O O O Si Si Si Si O O O O O O Si Si O O O O Hf O O Hf Hf O O Hf O O O O O Hf Hf O O Hf Hf O O Hf O O O O O Hf O O O Hf Hf Hf O O Hf O O O Hf O O O O O O O O Hf O Hf Hf Hf Hf O O O O O O O O Hf Hf Hf Hf O O O O Lu Lu O O O O Sc O Lu O O Sc O Sc Sc Lu O O O", "tags": "10011111001101001000000010101101100110010001010000011001001111001111100122122122222111111222112121112121222112121222112211221121211122121222111111111111111111111111", "positions_angstrom": [[4.931, 5.976, 9.824], [6.033, 1.217, 6.459], [3.886, 8.082, 8.775], [3.083, 5.367, 12.323], [9.204, 0.608, 12.445], [1.567, 6.033, 11.919], [10.182, 0.652, 10.001], [4.303, 3.661, 16.135], [4.447, 2.524, 8.185], [1.002, 2.716, 5.422], [3.005, 3.687, 12.25], [7.436, 2.164, 11.261], [8.086, 0.843, 8.145], [1.358, 7.684, 9.865], [3.244, 1.565, 8.715], [6.092, 9.52, 7.991], [1.61, 2.978, 16.059], [9.304, 9.105, 8.194], [6.905, 5.936, 6.187], [1.547, 9.244, 6.026], [5.449, 5.414, 8.438], [9.769, 4.477, 8.655], [0.288, 3.91, 7.554], [2.596, 6.413, 6.149], [6.452, 0.168, 12.697], [10.462, 9.365, 5.747], [7.897, 10.098, 10.464], [6.982, 0.121, 7.161], [1.712, 7.975, 14.262], [3.671, 5.44, 10.598], [2.14, 1.703, 6.037], [8.02, 4.818, 11.435], [5.912, 3.842, 16.503], [4.805, 9.402, 8.962], [7.857, 9.764, 6.093], [8.796, 3.4, 9.345], [4.141, 6.53, 12.886], [8.753, 5.523, 7.964], [1.642, 5.239, 5.551], [2.831, 2.13, 11.818], [5.622, 3.816, 6.286], [9.032, 7.354, 6.13], [8.516, 5.862, 6.4], [7.69, 0.613, 11.754], [4.952, 2.414, 6.635], [10.374, 1.336, 11.526], [9.152, 8.893, 6.558], [4.192, 6.049, 6.129], [2.104, 0.169, 5.485], [2.278, 7.878, 5.444], [9.487, 4.816, 5.54], [2.903, 2.004, 10.207], [9.81, 6.895, 11.653], [5.515, 5.344, 6.802], [2.284, 7.912, 8.526], [5.166, 9.422, 10.499], [2.138, 6.531, 7.704], [2.01, 1.713, 7.673], [8.927, 10.398, 9.204], [0.596, 6.496, 10.691], [8.484, 6.087, 12.361], [8.497, 3.358, 10.937], [3.814, 0.082, 8.553], [1.738, 9.137, 7.629], [0.163, 5.275, 9.754], [9.936, 2.911, 11.553], [4.455, 9.259, 13.395], [3.981, 1.289, 12.58], [4.941, 0.305, 13.467], [0.465, 4.179, 5.964], [3.65, 2.209, 5.687], [9.461, 2.846, 15.921], [7.554, 10.021, 23.512], [2.306, 3.01, 23.529], [7.784, 8.316, 19.455], [2.306, 10.014, 23.517], [4.749, 6.507, 23.578], [2.599, 8.137, 19.36], [6.178, 3.01, 22.037], [9.993, 3.014, 23.575], [7.553, 3.017, 23.505], [0.933, 10.015, 22.045], [9.995, 6.517, 23.569], [6.021, 4.915, 17.804], [7.006, 7.771, 17.588], [1.151, 6.549, 19.903], [6.945, 3.02, 19.833], [10.41, 6.46, 18.307], [7.492, 4.943, 19.339], [2.306, 6.517, 23.528], [4.75, 3.005, 23.573], [0.935, 3.016, 22.054], [2.612, 4.638, 19.567], [9.374, 8.26, 17.984], [10.319, 4.765, 21.76], [2.477, 4.778, 15.923], [2.342, 8.262, 21.565], [1.615, 9.935, 19.864], [6.373, 9.959, 19.969], [9.866, 10.228, 16.344], [7.59, 8.264, 21.56], [0.51, 6.445, 13.963], [10.317, 8.266, 21.754], [9.217, 1.689, 18.272], [2.345, 4.767, 21.572], [8.848, 8.265, 23.142], [3.598, 1.257, 23.15], [7.591, 1.048, 19.492], [9.661, 7.777, 15.09], [7.592, 4.772, 21.556], [8.242, 1.273, 16.338], [4.749, 10.007, 23.576], [9.144, 4.777, 17.834], [9.995, 10.015, 23.568], [8.845, 1.265, 23.139], [7.589, 1.266, 21.554], [0.411, 5.599, 15.769], [7.394, 10.431, 17.721], [10.318, 1.268, 21.755], [5.062, 1.258, 21.754], [1.032, 3.141, 19.79], [2.687, 9.895, 15.818], [5.067, 4.761, 21.762], [3.598, 8.257, 23.151], [4.07, 0.906, 17.936], [5.079, 6.935, 17.632], [8.845, 4.765, 23.142], [8.323, 8.727, 16.179], [6.18, 10.011, 22.043], [1.392, 1.303, 17.901], [4.902, 0.819, 14.997], [8.955, 10.031, 19.921], [2.342, 1.27, 21.566], [5.066, 8.259, 21.76], [3.654, 6.317, 19.11], [7.555, 6.516, 23.521], [2.292, 5.27, 13.996], [0.936, 6.516, 22.051], [6.184, 6.511, 22.048], [3.601, 4.758, 23.156], [0.308, 2.996, 17.694], [8.911, 6.49, 19.679], [6.371, 6.582, 19.859], [1.329, 8.093, 17.749], [5.271, 8.17, 15.882], [3.088, 1.442, 16.181], [5.346, 10.059, 16.89], [3.753, 3.133, 19.487], [6.912, 4.565, 15.44], [4.274, 8.657, 18.382], [7.478, 10.253, 15.252], [8.868, 4.684, 15.601], [6.627, 2.396, 16.828], [5.731, 8.118, 12.05], [3.586, 6.397, 16.317], [6.054, 6.771, 10.493], [1.013, 8.998, 15.83], [9.24, 5.365, 13.641], [3.74, 7.803, 14.642], [2.796, 1.4, 19.424], [10.474, 10.212, 18.5], [1.462, 4.85, 17.863], [1.378, 1.374, 12.135], [7.456, 7.18, 12.816]]}, "structure_after_r2SCAN": {"cell_angstrom": [10.5, 10.5, 29.0], "elements": "Si O O Si O O O O O O O O O O Si O O O O Si O Si O Si O O O Si O O Si O Si Si O O O O O Si O O Si Si Si Si Si O O O O O O Si Si O O O Si Si Si Si O O O O O O Si Si O O O O Hf O O Hf Hf O O Hf O O O O O Hf Hf O O Hf Hf O O Hf O O O O O Hf O O O Hf Hf Hf O O Hf O O O Hf O O O O O O O O Hf O Hf Hf Hf Hf O O O O O O O O Hf Hf Hf Hf O O O O Lu Lu O O O O Sc O Lu O O Sc O Sc Sc Lu O O O", "tags": "10011111001101001000000010101101100110010001010000011001001111001111100122122122222111111222112121112121222112121222112211221121211122121222111111111111111111111111", "positions_angstrom": [[5.032, 5.968, 9.844], [6.033, 1.217, 6.459], [3.886, 8.082, 8.775], [3.226, 5.33, 12.302], [9.312, 0.596, 12.406], [1.685, 5.95, 11.868], [10.238, 0.666, 9.954], [4.603, 3.458, 16.068], [4.447, 2.524, 8.185], [1.002, 2.716, 5.422], [3.178, 3.642, 12.208], [7.526, 2.148, 11.263], [8.086, 0.843, 8.145], [1.383, 7.676, 9.874], [3.244, 1.565, 8.715], [6.092, 9.52, 7.991], [1.908, 2.869, 15.828], [9.304, 9.105, 8.194], [6.905, 5.936, 6.187], [1.547, 9.244, 6.026], [5.449, 5.414, 8.438], [9.769, 4.477, 8.655], [0.288, 3.91, 7.554], [2.596, 6.413, 6.149], [6.568, 0.122, 12.622], [10.462, 9.365, 5.747], [7.978, 10.073, 10.448], [6.982, 0.121, 7.161], [1.976, 7.831, 14.13], [3.771, 5.417, 10.587], [2.14, 1.703, 6.037], [8.108, 4.799, 11.461], [6.225, 3.555, 16.424], [4.805, 9.402, 8.962], [7.857, 9.764, 6.093], [8.81, 3.391, 9.339], [4.295, 6.497, 12.834], [8.753, 5.523, 7.964], [1.642, 5.239, 5.551], [2.919, 2.102, 11.806], [5.622, 3.816, 6.286], [9.032, 7.354, 6.13], [8.516, 5.862, 6.4], [7.806, 0.597, 11.721], [4.952, 2.414, 6.635], [10.469, 1.333, 11.486], [9.152, 8.893, 6.558], [4.192, 6.049, 6.129], [2.104, 0.169, 5.485], [2.278, 7.878, 5.444], [9.487, 4.816, 5.54], [2.906, 1.993, 10.198], [9.923, 6.856, 11.686], [5.515, 5.344, 6.802], [2.284, 7.912, 8.526], [5.21, 9.408, 10.484], [2.138, 6.531, 7.704], [2.01, 1.713, 7.673], [8.968, 10.408, 9.179], [0.673, 6.455, 10.692], [8.615, 6.038, 12.405], [8.573, 3.348, 10.939], [3.814, 0.082, 8.553], [1.738, 9.137, 7.629], [0.182, 5.264, 9.744], [10.03, 2.905, 11.515], [4.585, 9.227, 13.29], [4.069, 1.235, 12.539], [5.08, 0.258, 13.369], [0.465, 4.179, 5.964], [3.65, 2.209, 5.687], [9.804, 2.685, 15.717], [8.054, 9.851, 23.296], [2.806, 2.84, 23.313], [8.232, 8.127, 19.22], [2.806, 9.844, 23.301], [5.25, 6.337, 23.362], [3.024, 7.984, 19.145], [6.679, 2.84, 21.822], [10.494, 2.844, 23.359], [8.054, 2.847, 23.289], [1.434, 9.845, 21.829], [10.495, 6.347, 23.353], [6.42, 4.712, 17.633], [7.476, 7.444, 17.356], [1.608, 6.393, 19.666], [7.386, 2.848, 19.657], [10.857, 6.308, 18.038], [7.93, 4.767, 19.149], [2.806, 6.347, 23.312], [5.25, 2.834, 23.357], [1.436, 2.846, 21.838], [3.086, 4.483, 19.358], [9.798, 8.113, 17.707], [10.819, 4.594, 21.544], [2.854, 4.643, 15.801], [2.842, 8.092, 21.35], [2.037, 9.778, 19.653], [6.81, 9.786, 19.743], [10.194, 10.137, 16.128], [8.091, 8.094, 21.344], [0.711, 6.358, 13.903], [10.817, 8.096, 21.538], [9.605, 1.523, 18.076], [2.845, 4.597, 21.356], [9.349, 8.095, 22.926], [4.098, 1.087, 22.935], [8.015, 0.87, 19.285], [9.949, 7.748, 14.835], [8.092, 4.602, 21.34], [8.626, 1.107, 16.14], [5.249, 9.837, 23.36], [9.539, 4.523, 17.695], [10.495, 9.845, 23.352], [9.345, 1.095, 22.923], [8.089, 1.095, 21.338], [0.65, 5.6, 15.785], [7.847, 10.154, 17.515], [10.818, 1.098, 21.539], [5.562, 1.088, 21.538], [1.532, 2.931, 19.587], [3.023, 9.68, 15.619], [5.568, 4.591, 21.547], [4.098, 8.087, 22.935], [4.355, 0.75, 17.755], [5.503, 6.785, 17.423], [9.346, 4.594, 22.927], [8.596, 8.607, 15.968], [6.68, 9.84, 21.827], [1.737, 1.144, 17.667], [5.16, 0.755, 14.891], [9.385, 9.853, 19.721], [2.842, 1.099, 21.35], [5.566, 8.088, 21.544], [4.104, 6.161, 18.889], [8.056, 6.346, 23.306], [2.469, 5.166, 13.927], [1.436, 6.345, 21.835], [6.685, 6.341, 21.832], [4.101, 4.588, 22.94], [0.667, 2.847, 17.488], [9.369, 6.338, 19.422], [6.834, 6.421, 19.666], [1.754, 7.949, 17.538], [5.68, 8.126, 15.735], [3.333, 1.27, 16.021], [5.727, 10.009, 16.77], [4.212, 2.98, 19.284], [7.2, 4.172, 15.272], [4.717, 8.503, 18.195], [7.788, 10.168, 15.039], [9.117, 4.493, 15.532], [6.923, 2.102, 16.812], [5.899, 8.096, 12.009], [4.012, 6.253, 16.113], [6.197, 6.763, 10.44], [1.28, 8.879, 15.642], [9.416, 5.279, 13.629], [3.991, 7.827, 14.626], [3.136, 1.296, 19.242], [10.874, 10.032, 18.3], [1.884, 4.667, 17.684], [1.459, 1.358, 12.127], [7.584, 7.125, 12.876]]}, "run_times": ["melt and quench of 2 cells with the learned potential PET-MAD, 64 runs (164 atoms): 2,068 to 5,318 s each on 4 vCPUs (AMD EPYC, Intel Xeon).", "r²SCAN relaxation, 128 runs (164 atoms): 130 to 958 s each on 16 vCPUs (AMD EPYC, Intel Xeon).", "HSE06 single point, 4 runs (164 atoms): 495 to 709 s each on 16 vCPUs (AMD EPYC)."]}